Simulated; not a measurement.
{"formula": "EuTe", "space_group": "Fm-3m", "property": "sound speeds, the Debye temperature, and rough estimates of the thermal conductivity", "method": {"name": "Christoffel's equation for sound, starting from the crystal as relaxed in PBEsol", "program": "dft", "run_in": "PBEsol", "by_quantity": ["Debye temperature, longitudinal speed of sound, transverse speed of sound: PBEsol, from the elastic constants"], "in_general": "The elastic constants, from strained cells in the ground state's own method, give the speeds and the Debye temperature. Cahill's model gives the conductivity of a glass, and Slack's formula a rough one for the crystal, with no scattering calculated and the anharmonicity guessed from Poisson's ratio. In our test on 51 measured crystals, with r²SCAN's elastic constants, Slack's was typically off by a factor of 2.6, either way. The ground state's own program gives the stresses. Our own scripts fit the elastic constants to them, and apply the published formulas.", "caveats": ["The ground state's runs didn't search the filling of the open d or f shell, so a state of lower energy, perhaps with a gap, may have been missed."]}, "values": {"longitudinal_sound_speed_of_a_polycrystal_in_km/s": 3.23, "shear_sound_speed_of_a_polycrystal_in_km/s": 1.93, "Debye_mean_of_the_sound_speeds_in_km/s": 2.05, "highest_sound_speed_in_any_direction_in_km/s": 3.92, "lowest_sound_speed_in_any_direction_in_km/s": 1.5, "acoustic_impedance_of_a_polycrystal_in_MRayl": 23.0, "Debye_temperature_from_the_elastic_constants_in_K": 191, "least_lattice_thermal_conductivity_at_300_K_by_Cahill's_model_in_W/(m_K)": 0.38, "lattice_thermal_conductivity_at_300_K_by_Slack's_formula_in_W/(m_K)": null}, "structure": {"cell": {"a": 6.389}, "sites": [["Eu", "4a", 0, 0, 0], ["Te", "4b", 0.5, 0.5, 0.5]], "relaxed_in": "PBEsol", "starting_structure": "a measured one from the Crystallography Open Database"}, "notes_on_the_results": {"notes": ["Sound, from the elastic constants by the DFT code's PBEsol: in a polycrystal 3.23 km/s lengthwise and 1.93 in shear, from a bulk modulus of 38.9 GPa, a shear modulus of 26.4 GPa and a density of 7.12 g/cm³. Its acoustic impedance is 23.0 MRayl.", "The three waves' speeds in km/s are 3.92, 1.50 and 1.50 along a. Over all directions they range from 1.50 to 3.92.", "Debye temperature: 191 K, from a mean speed of 2.05 km/s, which is over the single crystal's directions and weights the slowest waves most.", "Cahill's model gives 0.38 W/(m K) at 300 K for the conductivity that its lattice would have as a glass, which is roughly the least that it could have.", "In PBEsol it is a metal, whose electrons carry and scatter heat, so Slack's estimate is left out."]}, "run_times": {"this_calculation": ["PBEsol relaxation in a fixed cell for the elastic constants, 2 runs (2 atoms, 18×18×18 k-mesh, spin-polarised, 1 step): 22 to 50 s each on 16 vCPUs (Intel Xeon).", "PBEsol relaxation in a fixed cell for the elastic constants (2 atoms, 18×18×18 k-mesh, spin-polarised, 1 step): 10 s on 4 vCPUs (AMD EPYC).", "Together these used 20 vCPU-minutes."]}}